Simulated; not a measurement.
{"formula": "CaAl2Se4", "space_group": "Cccm", "property": "relaxed structure and formation energy", "method": {"name": "r²SCAN+rVV10", "program": "dft", "known_error": "On compounds with a large volume per atom in our tests, it missed measured formation enthalpies by 0.06 eV per atom and volumes by 1.7% on average. Its competing phases and elements may have used any of our builds. Put on one zero, their energies agreed within 0.13 meV per atom in nine of ten, but about one magnetic run in fifty ended in another state."}, "notes": ["A learned potential took the relaxation's first steps, and DFT finished it. No distortion of lower symmetry was looked for, except any that an order of spins or orbitals brings, so the crystal may be unstable against one.", "The hull is built from a list of measured and predicted phases of these elements, in the same method. Most of those were relaxed by a learned potential and then loosely by DFT, which in a few left the potential's cell as it was.", "A label such as Se1 counts that element's sites, in the structure's order.", "The formation energy is relative to fcc Ca, fcc Al and trigonal Se.", "The relaxed crystal is itself among the listed phases, one from the Materials Project.", "The gap in r²SCAN+rVV10 is typically 20 to 30% too narrow, by our tests."], "structure": {"cell": {"a": 6.209, "b": 10.594, "c": 10.605}, "sites": [["Ca", "4a", 0, 0, 0.25], ["Al", "8l", 0.0013, 0.2613, 0], ["Se", "8k", 0.25, 0.25, 0.1724], ["Se", "8l", 0.2327, 0.9215, 0]], "relaxed_in": "r²SCAN+rVV10", "before_relaxation": {"source": "a calculated one from the Materials Project", "space_group": "Cccm", "cell": {"a": 6.221, "b": 10.7, "c": 10.708}, "sites": [["Ca", "4a", 0, 0, 0.25], ["Al", "8l", 0.0012, 0.2614, 0], ["Se", "8k", 0.25, 0.25, 0.1705], ["Se", "8l", 0.2318, 0.9196, 0]]}}, "values": {"formation_energy_eV_per_atom": -1.395, "energy_above_hull_meV_per_atom": 6, "cohesive_energy_eV_per_atom": 4.32, "band_gap_eV": 3.48, "gap_is_direct": false, "least_direct_gap_eV": 3.59, "density_g_per_cm3": 3.9, "volume_Å3_per_atom": 24.91, "magnetic_order": "none", "dimensions_of_bonding": 3, "is_polar": false, "nearest_neighbours_Å": {"Al–Se": 2.38, "Ca–Se": 3.13}, "neighbours": {"Ca": "8 Se (4 at 3.13 and 4 at 3.18 Å)", "Al": "4 Se (1 at 2.38, 2 at 2.40 and 1 at 2.42 Å) [AlSe₄ tetrahedron, angles 99 to 119°]", "Se1": "2 Al at 2.40 Å (81° apart) and 2 Ca at 3.18 Å", "Se2": "2 Al at 2.38 and 2.42 Å (81° apart) and 2 Ca at 3.13 Å"}, "shortest_distances_of_other_pairs_Å": {"Al–Al": 3.1, "Ca–Al": 3.83}, "lowest_mixture_of_other_formulas": [{"formula": "Al2Se3", "space_group": "Pnma", "share_of_atoms": 0.714, "formation_energy_eV_per_atom": -0.996, "structure_is_by_analogy": true}, {"formula": "CaSe", "space_group": "Fm-3m", "share_of_atoms": 0.286, "formation_energy_eV_per_atom": -2.337, "structure_is_from": "the Materials Project"}], "energy_above_that_mixture_meV_per_atom": -16}, "notes_on_the_results": {"notes": ["Through its 8 Se, Ca shares edges with 2 Ca and 4 Al, and corners with 4 Ca and 8 Al. Through its 4 Se, Al shares edges with 2 Ca and 2 Al, and corners with 4 Ca.", "The crystal lies 6 meV per atom above another structure of this formula, one from OQMD in space group Fddd. That structure has a formation energy of −1.400 eV per atom and 24.9 Å³ per atom, and is listed with 56 atoms in its primitive cell. On its own mesh of k-points, that structure's gap is 3.4 eV in r²SCAN+rVV10.", "The Al₂Se₃ in the mixture lies 5 meV per atom below a measured form, which is in space group Cc (COD 2310488).", "No moments survive from a start with parallel spins.", "The band gap is indirect, from the zone-boundary point k = (0, 0, 0.5) to a point near k = (0.52, 0, 0). The least direct gap lies at a point near k = (0, 0, 0.33). Here k is in the reciprocal axes of the conventional cell."]}, "run_times": {"relaxation_and_ground_state": ["r²SCAN+rVV10 single point, 2 runs (14 atoms): 17 s (32 k-points, spin-polarised) and 19 s (108 k-points) on 4 vCPUs (AMD EPYC).", "r²SCAN+rVV10 relaxation (14 atoms, 32 k-points, 5 steps): 8 s on 16 vCPUs (AMD EPYC).", "r²SCAN+rVV10 single point with band energies, 2 runs (14 atoms, 32 k-points): 10 s (bands at 55 k-points) and 13 s (bands at 26 k-points) on 16 vCPUs (AMD EPYC).", "Together these used 11 vCPU-minutes."]}}